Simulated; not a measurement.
{"formula": "Ba8SbP4", "space_group": "F-43m", "property": "a calculation that gave no result", "of": {"calculation": "magnetocrystalline anisotropy", "settings": {"functional": "r2SCAN", "self-consistent": false}}, "method": {"name": "magnetocrystalline anisotropy, for the crystal as relaxed in r²SCAN+rVV10", "program": "dft"}, "notes": ["The remaining notes are on the crystal's structure and ground state.", "r²SCAN+rVV10 can choose the wrong magnetic order, or give one to a crystal that really has none."], "caution": "The crystal's structure or ground state is in some doubt; see the notes after the results.", "structure": {"cell": {"a": 13.528}, "sites": [["Ba", "16e", 0.1414, 0.1414, 0.1414], ["Ba", "16e", 0.6117, 0.6117, 0.6117], ["Sb", "4a", 0, 0, 0], ["P", "16e", 0.3784, 0.3784, 0.3784]], "relaxed_in": "r²SCAN+rVV10", "starting_structure": "a calculated one from the Alexandria database"}, "ground_state": {"method": "r²SCAN+rVV10", "program": "dft", "energy_above_hull_meV_per_atom": 134, "magnetic_order": "ferromagnetic", "kind_of_order_is_decided_in_this_method": false}, "notes_on_the_results": {"notes": ["No orbital moments are given, since in r²SCAN the moments shrink to 0.04 μB or less, from 0.04 in the ground state. By its cubic symmetry the crystal has no anisotropy of second order.", "The remaining notes are on the crystal's structure and ground state.", "The magnetic order is undecided, since a rougher run with opposed spins, which are slight within the atomic spheres, ended near or below parallel spins and wasn't followed up.", "In r²SCAN+rVV10, a gap as narrow as this crystal's is often half the real one, or less."]}, "run_times": {"this_calculation": ["r²SCAN single point with force-theorem magnetic anisotropy, stopped by an error (13 atoms, 3×3×3 k-mesh, spin-polarised): 73 s on 16 vCPUs (Intel Xeon).", "r²SCAN single point (13 atoms, 3×3×3 k-mesh, spin-polarised): 28 s on 4 vCPUs (Intel Xeon).", "Together these used 21 vCPU-minutes."]}}